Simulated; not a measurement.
{"formula": "Cs2CdTe2", "space_group": "Ibam", "property": "lattice thermal conductivity", "of": {"temperature_K": 300}, "method": {"name": "the phonons' Boltzmann equation with three-phonon, four-phonon and isotope scattering, and wave-like tunnelling between branches, on forces from r²SCAN+rVV10", "program": "The DFT code, phono3py 4.13 and FourPhonon 1.3, with our own scripts for the force constants", "known_error": "In our test of r²SCAN near 300 K on 44 crystals that are bonded in three dimensions, it lay typically 13% above single crystals' measured values and 50% above polycrystals', and one in ten was off by a factor of 2."}, "notes": ["The crystal is taken as perfectly ordered, and any mixing of its elements on one kind of site, as in a solid solution, would usually lower the conductivity, and greatly if their masses differ widely.", "The conductivity is a mean over directions, for the perfect lattice as it is at 0 K, whether or not that survives to this temperature.", "The force constants were fitted to the forces in 128 randomly displaced supercells, with Born charges found by perturbation theory with r²SCAN.", "The strongest bonds set the cubic forces' share, which says little of a loosely held atom.", "The carriers' medians are weighted by the heat that each mode carries, and that of the free path needn't be the product of the other two. These medians follow whichever modes still carry the heat, so more scattering can raise them.", "The carriers' speed along a direction is only its part that way, and the figures that name no direction are of the mean.", "Branches are counted from the lowest at each wavevector.", "The phonons' mesh has 990 wavevectors, and a listed mode's share of the heat is that of all its equivalent wavevectors together. The modes nearest Γ also stand for the longer waves that the mesh misses, so their shares, and those of the lowest frequencies, depend on the mesh.", "Tunnelling between branches is in the conductivity, and is left out of the shares of the heat and of the medians.", "Wavevectors q are in the reciprocal axes of the conventional cell. After ≡ comes the shortest equivalent one.", "The values leave out spin–orbit coupling.", "The remaining notes are on the crystal's structure and ground state.", "The gap in r²SCAN+rVV10 is typically 20 to 30% too narrow, by our tests.", "With spin–orbit coupling a gap in r²SCAN+rVV10 is usually too narrow, so it needn't be nearer the real one than the gap without."], "caution": "Some of these results are doubtful; see the notes after them.", "values": {"conductivity_W_per_m_K": 0.63, "conductivity_by_axis_W_per_m_K": {"a": 0.51, "b": 0.41, "c": 0.96}, "isotopically_pure_conductivity_W_per_m_K": 0.63, "conductivity_in_100_nm_grains_W_per_m_K": 0.53, "conductivity_by_axis_within_one_100_nm_grain_W_per_m_K": {"a": 0.4, "b": 0.37, "c": 0.83}, "frequency_below_which_heat_is_carried_in_100_nm_grains_cm-1": {"50%": 24, "90%": 61}, "percent_of_heat_by_the_lowest_three_branches_in_100_nm_grains": 70, "lattice_thermal_diffusivity_mm2_per_s": 0.69, "isochoric_heat_capacity_MJ_per_m3_K": 0.91, "heat_carriers": {"median_free_path_nm": 13, "median_speed_km_per_s": 1.2, "median_lifetime_ps": 7.4, "percent_of_heat_capacity_that_carries_half_the_heat": 2.1}, "heat_carriers_along_the_best_direction": {"median_speed_km_per_s": 1.1, "median_lifetime_ps": 7.2, "percent_of_heat_capacity_that_carries_half_the_heat": 1.4}, "heat_carriers_along_the_worst_direction": {"median_speed_km_per_s": 0.85, "median_lifetime_ps": 6.0, "percent_of_heat_capacity_that_carries_half_the_heat": 1.2}, "frequency_below_which_heat_is_carried_cm-1": {"50%": 22, "90%": 57}, "percent_of_heat_by_frequency_cm-1": {"0 to 10": 12, "10 to 20": 34, "20 to 30": 22, "30 to 40": 12, "40 to 50": 6, "50 to 60": 5, "60 to 70": 3, "70 to 80": 2, "over 80": 5}, "percent_of_heat_by_branch": {"1": 26, "2": 26, "3": 22, "4": 4, "5": 2, "6": 2, "7 to 30": 18}, "modes_that_carry_the_most_heat": [{"branch": 3, "at": "q = (1/9, 1/5, 1/11)", "equivalent_wavevectors": 8, "frequency_cm-1": 16, "speed_km_per_s": 2.0, "lifetime_ps": 21, "percent_of_heat": 1.8}, {"branch": 3, "at": "q = (1/9, 0, 1/11)", "equivalent_wavevectors": 4, "frequency_cm-1": 14, "speed_km_per_s": 2.3, "lifetime_ps": 23, "percent_of_heat": 1.4}, {"branch": 3, "at": "q = (0, 1/5, 1/11)", "equivalent_wavevectors": 4, "frequency_cm-1": 13, "speed_km_per_s": 2.1, "lifetime_ps": 26, "percent_of_heat": 1.2}, {"branch": 2, "at": "q = (1/9, 0, 0)", "equivalent_wavevectors": 2, "frequency_cm-1": 5, "speed_km_per_s": 1.0, "lifetime_ps": 160, "percent_of_heat": 1.2}, {"branch": 1, "at": "q = (1/9, 0, 1/11)", "equivalent_wavevectors": 4, "frequency_cm-1": 5, "speed_km_per_s": 0.96, "lifetime_ps": 110, "percent_of_heat": 1.1}, {"branch": 3, "at": "q = (0, 0, 1/11)", "equivalent_wavevectors": 2, "frequency_cm-1": 11, "speed_km_per_s": 2.8, "lifetime_ps": 25, "percent_of_heat": 1.1}, {"branch": 3, "at": "q = (1/9, 0, 0)", "equivalent_wavevectors": 2, "frequency_cm-1": 11, "speed_km_per_s": 2.4, "lifetime_ps": 27, "percent_of_heat": 1.1}, {"branch": 1, "at": "q = (1/9, 1/5, 0)", "equivalent_wavevectors": 4, "frequency_cm-1": 5, "speed_km_per_s": 0.98, "lifetime_ps": 94, "percent_of_heat": 1.0}], "heat_capacity_weighted_anharmonic_linewidth_percent_of_frequency": 3.6, "cubic_forces_at_classical_thermal_displacements_percent_of_harmonic": 29, "four_phonon_percent_of_heat_carrying_phonons_scattering": 11, "tunnelling_percent_of_conductivity": 13}, "structure": {"cell": {"a": 7.908, "b": 15.341, "c": 7.398}, "sites": [["Cs", "8j", 0.1774, 0.3564, 0], ["Cd", "4a", 0, 0, 0.25], ["Te", "8j", 0.1907, 0.1042, 0]], "relaxed_in": "r²SCAN+rVV10", "starting_structure": "a calculated one, made by putting other elements into a structure from the Materials Project or the Crystallography Open Database and relaxing it with the learned potential PET-OMat"}, "ground_state": {"method": "r²SCAN+rVV10", "program": "dft", "energy_above_hull_meV_per_atom": 0, "magnetic_order": "none"}, "notes_on_the_results": {"notes": ["The conductivity would be 13% higher without four-phonon scattering, and 2% lower in the relaxation-time approximation.", "Our own correction for the longest sound waves, which phono3py's mesh samples poorly, gives 7% of the conductivity.", "The grains' walls are taken to scatter every phonon. The conductivity in grains includes 0.08 W/(m K) of tunnelling, which was calculated again with the walls' scattering added to the modes' widths. The values by axis within one grain include tunnelling.", "Tunnelling isn't calculated again for the mean values without four-phonon scattering and with one isotope of each element, but is held at 0.08 W/(m K).", "By the fitted force constants, the lowest optical mode at Γ is 39 cm⁻¹, with 56% of its kinetic energy on Te and 44% on Cs; and the lowest mode of the waves that double the cell, at the zone-boundary point q = (0, 0, 1) ≡ (0, 1, 0), is 6 cm⁻¹, moving the atoms mostly along c, with 42% of its kinetic energy on Te, 39% on Cs and 19% on Cd. Under 40 cm⁻¹ the fit can be off by tens of cm⁻¹, and can hide a weak instability. A mode can be low because its atoms are heavy, so these shares needn't show which atom is held most loosely.", "In its harmonic spectrum, by frozen waves, a mode at Γ or on the zone's boundary is too soft, beside the calculation's noise, to be sure of its frequency or that it's real."]}, "run_times": {"this_property": ["Drawing of randomly displaced supercells: 2 s on 4 vCPUs (Intel Xeon).", "r²SCAN+rVV10 single point, 120 runs: from 13 s (30 atoms, 6 k-points) to 86 s (50 atoms, 12 k-points) on 16 vCPUs (Intel Xeon), summing to 52 min.", "r²SCAN+rVV10 single point, 12 runs (30 atoms, 4 k-points): 34 to 67 s each on 4 vCPUs (Intel Xeon), summing to 10 min.", "r²SCAN DFPT permittivity and Born charges with their ground state (10 atoms, 32 k-points, further k-points of its own for the field's response): 1.7 min on 4 vCPUs (Intel Xeon 6975P-C).", "phono3py and FourPhonon, phonon Boltzmann transport with three-phonon scattering and randomly sampled four-phonon processes, after a fit of force constants to given forces (10 atoms, 990 three-phonon q-points): 3.4 min on 16 vCPUs (AMD EPYC).", "Together these used 16 vCPU-hours."]}}